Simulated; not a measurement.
{"formula": "RbAgSeCl6", "space_group": "P312", "property": "Bader charges", "method": {"name": "r²SCAN+rVV10, with Bader's analysis of the density", "program": "our DFT code", "known_error": "In our tests on over 100 crystals, our DFT code's and VASP's mean charges of an element differed by 0.01 e in the median, and by about 0.3 e at most, in perchlorates, where our DFT code's match a calculation with all the electrons."}, "notes": ["A Bader charge is not an oxidation state: in a salt it's usually smaller, and in an alloy it also counts how the atoms share the space.", "Our own script averages the atoms' charges, and gives any maximum of the density on a bond between two like atoms of a non-metal or metalloid to those atoms.", "The remaining notes are on the crystal's structure and ground state.", "r²SCAN+rVV10 puts Cu's and Ag's filled d levels too high, so such a compound's gap is typically 1 to 2 eV too narrow, and can close."], "values": {"mean_charges_e": {"Rb": 0.88, "Ag": 0.65, "Se": 1.3, "Cl": -0.47}, "mean_basin_volumes_Å3": {"Rb": 28.8, "Ag": 19.7, "Se": 13.6, "Cl": 32.4}}, "structure": {"cell": {"a": 6.798, "c": 6.816}, "sites": [["Rb", "1a", 0, 0, 0], ["Ag", "1d", "1/3", "2/3", 0.5], ["Se", "1f", "2/3", "1/3", 0.5], ["Cl", "6l", 0.3873, 0.0331, 0.7063]], "relaxed_in": "r²SCAN+rVV10", "starting_structure": "a calculated one from the Alexandria database"}, "ground_state": {"method": "r²SCAN+rVV10", "program": "our DFT code", "energy_above_hull_meV_per_atom": 84, "magnetic_order": "none"}, "notes_on_the_results": {"notes": ["The basins leave out 6% of the cell, where the density is under 0.001 electrons per bohr³.", "The remaining notes are on the crystal's structure and ground state.", "The crystal's relaxation began in space group C2 with 9 atoms in the primitive cell, and ended within 0.03 Å of the higher symmetry of space group P312."]}, "run_times": {"this_property": ["Our DFT code, r²SCAN+rVV10 single point with Bader charges (9 atoms, 144 k-points): 52 s on 4 vCPUs (Intel Xeon)."]}}